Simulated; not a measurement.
{"formula": "CaPtGaSn", "space_group": "C2/m", "property": "relaxed structure and formation energy", "method": {"name": "r²SCAN", "program": "our DFT code", "known_error": "On alloys and other crystals with few anions or none in our tests, it missed measured formation enthalpies by 0.05 eV per atom and volumes by 1.5% on average. Its competing phases and elements may have used any of our builds. Put on one zero, their energies agreed within 0.13 meV per atom in nine of ten, but about one magnetic run in fifty ended in another state."}, "notes": ["A learned potential took the relaxation's first steps, and DFT finished it. No distortion of lower symmetry was looked for, except any that an order of spins or orbitals brings, so the crystal may be unstable against one.", "The values with spin–orbit coupling rest on a further run, with no atom moved. All the others leave it out. In our tests on six compounds, our DFT code and VASP differed by 0.01 eV per atom on average in the coupling's effect on the formation energy.", "The hull is built from a list of measured and predicted phases of these elements, in the same method. Most of those were relaxed by a learned potential and then loosely by DFT, which in a few left the potential's cell as it was.", "In our tests the cohesive energies of 22 transition metals missed by 0.4 eV per atom on average, and a compound carries its elements' errors in proportion.", "The states at the Fermi level are averaged over about 0.1 eV.", "The formation energy is relative to fcc Ca, fcc Pt, α-Ga and grey Sn.", "r²SCAN puts grey tin, the reference for Sn, about 0.1 eV per atom too far below white tin, the metal (against the real difference in Mehl et al., arXiv:2010.07168). So a metal's formation energy can be about 0.1 eV too high for each Sn atom, as our fit to measured intermetallics also finds, with a wide scatter. That changes its energy above the hull only where elemental Sn is a competing phase."], "structure": {"cell": {"a": 10.66, "b": 4.347, "c": 7.2, "beta": 90.43}, "sites": [["Ca", "4i", 0.0728, 0, 0.2744], ["Pt", "4i", 0.209, 0, 0.7347], ["Ga", "4i", 0.3557, 0, 0.4486], ["Sn", "4i", 0.3604, 0, 0.0505]], "relaxed_in": "r²SCAN", "before_relaxation": {"source": "a calculated one from the Open Quantum Materials Database", "space_group": "C2/m", "cell": {"a": 10.721, "b": 4.364, "c": 7.311, "beta": 90.65}, "sites": [["Ca", "4i", 0.0718, 0, 0.2744], ["Pt", "4i", 0.2097, 0, 0.7339], ["Ga", "4i", 0.3558, 0, 0.4499], ["Sn", "4i", 0.3601, 0, 0.05]]}}, "values": {"formation_energy_eV_per_atom": -0.82, "energy_above_hull_meV_per_atom": 10, "cohesive_energy_eV_per_atom": 4.29, "band_gap_eV": 0.0, "states_at_fermi_level_per_eV_per_atom": 0.29, "unenhanced_sommerfeld_coefficient_mJ_per_K2_per_mol_of_atoms": 0.68, "density_g_per_cm3": 8.43, "volume_Å3_per_atom": 20.85, "magnetic_order": "none", "formation_energy_with_spin_orbit_eV_per_atom": -0.806, "band_gap_with_spin_orbit_eV": 0.0, "states_at_fermi_level_with_spin_orbit_per_eV_per_atom": 0.29, "dimensions_of_bonding": 3, "is_polar": false, "nearest_neighbours_Å": {"Pt–Ga": 2.6, "Pt–Sn": 2.77, "Ca–Pt": 3.0}, "neighbours": {"Ca": "3 Pt (1 at 3.00 and 2 at 3.18 Å), 5 Ga (2 at 3.04, 1 at 3.26 and 2 at 3.42 Å), 5 Sn (2 at 3.28, 1 at 3.48 and 2 at 3.52 Å) and 1 Ca at 3.61 Å [1 more Pt at 3.61 Å]", "Pt": "3 Ga (1 at 2.60 and 2 at 2.63 Å), 3 Sn (2 at 2.77 and 1 at 2.78 Å) and 3 Ca (1 at 3.00 and 2 at 3.18 Å)", "Ga": "3 Pt (1 at 2.60 and 2 at 2.63 Å), 1 Sn at 2.87 Å, 5 Ca (2 at 3.04, 1 at 3.26 and 2 at 3.42 Å) and 3 Ga (1 at 3.16 and 2 at 3.22 Å)", "Sn": "3 Pt (2 at 2.77 and 1 at 2.78 Å), 1 Ga at 2.87 Å, 3 Sn (1 at 3.07 and 2 at 3.28 Å) and 5 Ca (2 at 3.28, 1 at 3.48 and 2 at 3.52 Å)"}, "lowest_mixture_of_other_formulas": [{"formula": "Ca2Pt3Ga5", "space_group": "Ibam", "share_of_atoms": 0.5, "formation_energy_eV_per_atom": -0.875, "structure_is_by_analogy": true}, {"formula": "CaSn2", "space_group": "R-3m", "share_of_atoms": 0.188, "formation_energy_eV_per_atom": -0.548, "structure_is_by_analogy": true}, {"formula": "CaPtSn", "space_group": "Pnma", "share_of_atoms": 0.188, "formation_energy_eV_per_atom": -1.0, "structure_is_from": "the Materials Project"}, {"formula": "Ca2Pt3Sn5", "space_group": "Pnma", "share_of_atoms": 0.125, "formation_energy_eV_per_atom": -0.773, "structure_is_from": "the Materials Project"}], "energy_above_that_mixture_meV_per_atom": 5}, "notes_on_the_results": {"notes": ["The crystal lies 10 meV per atom above another structure of this formula, one from OQMD in space group Cmc2_1. That structure has a formation energy of −0.829 eV per atom and 20.8 Å³ per atom, and is listed with 8 atoms in its primitive cell. On its own mesh of k-points, that structure's gap is zero in r²SCAN.", "No moments survive from a start with parallel spins."]}, "run_times": {"relaxation_and_ground_state": ["The learned potential PET-MAD, first guess at the structure, which DFT may not use (8 atoms): 17 s on 4 vCPUs (AMD EPYC).", "Our DFT code, r²SCAN single point, 2 runs (8 atoms): 12 s (72 k-points, spin-polarised) and 14 s (225 k-points, light settings) on 4 vCPUs (AMD EPYC).", "Our DFT code, r²SCAN single point, 2 runs (8 atoms): 8 s (225 k-points, spin-polarised, light settings) and 12 s (540 k-points) on 16 vCPUs (AMD EPYC).", "Our DFT code, r²SCAN relaxation, 2 runs (8 atoms): 15 s (240 k-points, 7 steps) and 18 s (540 k-points, 4 steps) on 16 vCPUs (AMD EPYC).", "Our DFT code, r²SCAN single point with band energies (8 atoms, 288 k-points, bands at 377 k-points): 13 s on 16 vCPUs (AMD EPYC).", "Our DFT code, r²SCAN single point with density of states (8 atoms, 108 k-points, 864-point k-mesh for the density of states): 12 s on 16 vCPUs (AMD EPYC).", "Our DFT code, r²SCAN+SOC single point with density of states (8 atoms, 108 k-points, 864-point k-mesh for the density of states): 38 s on 16 vCPUs (AMD EPYC).", "Together these used 34 vCPU-minutes."]}}